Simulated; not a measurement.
{"step": "C2H5* + O* → CH3CH* + OH*", "face": "Rh(111)", "about": "Part of a network of reactions for the thermal atomic layer deposition of Rh on itself. The slab was cut from the crystal at rev-vdW-DF2's lattice (a = 3.811 Å), and is 6.6 Å thick, with its lowest 50% of atoms held. In rev-vdW-DF2's tests of this slab with Cl, CO and an adatom, a finer k-mesh than the energies' moved an energy of adsorption by up to 0.01 eV (0.6%), a wider cell (where the site was the same) by 0.04 eV (2.1%), and more held layers by 0.06 eV (3.0%), where the percentages are of those energies' mean size. The clean slab has no moment in rev-vdW-DF2, but r²SCAN+rVV10 has a magnetic state that is 3 meV an atom lower, which isn't used.", "method": "Plane-wave PAW DFT in our DFT code. rev-vdW-DF2 made the structures and vibrations, from starts that learned potentials proposed, and r²SCAN+rVV10, optB88-vdW and RPBE are single points on those structures. optB88-vdW is close kin to rev-vdW-DF2, so their agreement shows little, and RPBE has no dispersion, so it binds large fragments too weakly. A star marks what is adsorbed. Each fragment is alone in its cell on a clean face, where a film that grows is crowded and rough. Energies are electronic, with no zero-point energy unless they say so. The slab is Rh64, with its lowest 32 atoms held, in a cell of 1.01 nm² by 22.5 Å, with a dipole correction. Its k-mesh is 2×2 shifted for structures and 3×3 shifted for energies, which are extrapolated from a Gaussian smearing of 0.2 eV. Each energy had a search for lower electronic states. rev-vdW-DF2's also tested for a magnet, and the other methods have spin only where it found one. Wavenumbers are with the slab held still, so by the reduced mass the stretch of a bond to one of its atoms is too low, by up to about half where that atom is much the lighter. Reactants and products are each at their lowest found, and apart, from runs that aren't among those timed here. Atoms count as bonded within 1.22 times the sum of their covalent radii plus 0.1 Å, and hollows of different stacking aren't told apart.", "search": "The learned potential PET-MAD began 18 scans and 40 guesses with the bonds half made, and refined the lowest, which it also tried at 24 other places. DFT tried 3 of the lowest paths, and a lower one may exist. Moves between sites and conformers are taken to be faster than the step. One calculator jumped between all these structures, which is the likely cause of any warning on its trajectory's energy.", "known_errors": ["Against 15 barriers of small molecules on Ru, Rh, Ir and NiAl, derived from measurements (three are those of functionals that match molecular beams, one of them RPBE), the mean absolute error was 0.41 eV (46% of the mean size) in rev-vdW-DF2, 0.50 (55%) in r²SCAN+rVV10, 0.35 (39%) in optB88-vdW and 0.16 (18%) in RPBE. On average rev-vdW-DF2 put the 7 from the gas 0.56 eV (77%) too low, the 5 splittings on the surface 0.29 eV (31%) too low and the 3 recombinations 0.28 eV (22%) too high. In rev-vdW-DF2, 29 differences between them of over 0.2 eV (0.87 on average) were 58% off, and 86% had the right sign. So rev-vdW-DF2 missed our pass mark (0.2 eV and 25%, with differences under 50% off and 85% right in sign). RPBE met it. Trends between faces are barely tested. No measured case had a halogen, a precursor or a large ligand, or was on Mo or a silicide.", "A random 162 steps were searched again on PET-MAD alone, about three times as hard and from another seed. In rev-vdW-DF2 its top was over 0.1 eV lower (about 14% of a typical barrier) in 24, and that much higher in 11. Only 10 of the lower ones were converged saddles that lead to the products, and those were at most 0.5 eV lower.", "As a test of the program alone, VASP made r²SCAN+rVV10 single points on the same structures for 1099 steps of smaller fragments without spin. Its barriers differed from our DFT code's by a mean 0.004 eV (0.6% of their mean size), and by at most 0.03."], "outcome": "The top is a saddle that was converged on DFT's forces, with a negative curvature along its mode. DFT relaxations from its two sides gave the structures before and after it. Those could stop at 0.05 eV/Å, so either may be a shelf and no true minimum.", "top_above_the_reactants_eV": {"rev-vdW-DF2": 1.29, "r²SCAN+rVV10": 1.32, "optB88-vdW": 1.42, "RPBE": 1.44, "range": "0.15 eV, 11% of their mean size (0.13 eV without RPBE)"}, "reaction_energy_eV": {"rev-vdW-DF2": -0.08, "r²SCAN+rVV10": -0.18, "optB88-vdW": 0.07, "RPBE": 0.09, "range": "0.27 eV, 257% of their mean size (0.25 eV without RPBE)", "signs": "differ"}, "rates": {"about": "By transition-state theory, at kT/h over the highest in free energy of the top and the two sides, with no tunnelling, diffusion or count of equivalent paths. Where two fragments meet, a constant is per site, and is to be multiplied by both coverages. The adsorbate's atoms vibrate harmonically on a rigid slab, with imaginary modes and those under 50 cm⁻¹ raised to that, which understates the entropy of what is loosely bound.", "°C": [200, 300, 400], "forward": {"rev-vdW-DF2_zero_point_change_to_the_top_eV": -0.17, "rev-vdW-DF2_prefactor_over_the_top_at_300_°C_per_s": "3.5e+12", "log10_rate_constant_per_s": {"rev-vdW-DF2": [0.5, 2.7, 4.2], "r²SCAN+rVV10": [0.2, 2.4, 4.0], "optB88-vdW": [-0.9, 1.5, 3.2], "RPBE": [-1.1, 1.3, 3.0], "range": [1.6, 1.4, 1.2], "range_without_RPBE": [1.4, 1.2, 1.0]}}, "backward": {"rev-vdW-DF2_zero_point_change_to_the_top_eV": -0.08, "rev-vdW-DF2_prefactor_over_the_top_at_300_°C_per_s": "8.9e+12", "log10_rate_constant_per_s": {"rev-vdW-DF2": [-0.7, 1.7, 3.4], "r²SCAN+rVV10": [-2.1, 0.5, 2.4], "optB88-vdW": [-0.6, 1.8, 3.5], "RPBE": [-0.6, 1.8, 3.5], "range": [1.5, 1.3, 1.1], "range_without_RPBE": [1.5, 1.3, 1.1]}}}, "in_rev-vdW-DF2": {"apart": {"C2H5*": "C to 1 Rh", "O*": "O to 3 Rh", "CH3CH*": "C to 3 Rh; H to 1 Rh", "OH*": "O to 3 Rh"}, "along_the_path": {"before": {"eV_against_the_top_on_the_structures_mesh": -1.25, "parting_C1–H3_Å": 1.1, "forming_H3–O8_Å": 3.42, "bonded": "C to 1 Rh; O to 3 Rh"}, "top": {"eV_against_the_top_on_the_structures_mesh": 0.0, "parting_C1–H3_Å": 1.5, "forming_H3–O8_Å": 1.38, "bonded": "C to 2 Rh; H to 1 Rh; O to 3 Rh"}, "after": {"eV_against_the_top_on_the_structures_mesh": -1.23, "parting_C1–H3_Å": 2.85, "forming_H3–O8_Å": 0.98, "bonded": "C to 3 Rh; H to 1 Rh; O to 2 Rh"}}, "at_the_top": {"bonds_to_the_slab_Å": {"C1–Rh(s)": [2.1, 2.14], "H3–Rh(s)": [1.77], "O8–Rh(s)": [2.02, 2.1, 2.2]}, "own_bonds_Å": {"C1–H2": 1.11, "C1–C4": 1.52, "C4–H5": 1.11, "C4–H6": 1.1, "C4–H7": 1.1}, "bader_charge_e": -0.73, "bader_charges_e": {"C1": -0.32, "H2": 0.03, "H3": 0.3, "C4": 0.03, "H5": 0.0, "H6": 0.03, "H7": 0.02, "O8": -0.82}, "work_function_eV": {"clean": 5.43, "with_it": 4.99}, "d_band_centre_of_the_bonded_atoms_when_clean_eV": -1.77, "largest_move_of_a_slab_atom_Å": 0.12, "wavenumbers_cm-1": "1519i 49 150 174 225 247 290 334 424 464 682 879 953 964 1010 1202 1344 1387 1408 1491 2808 2865 2931 2976", "structure_Å": "C1 0.00 0.00 1.75; H2 -0.94 0.41 2.18; H3 0.49 1.42 1.75; C4 0.84 -0.66 2.83; H5 1.79 -1.08 2.44; H6 0.28 -1.49 3.29; H7 1.11 0.05 3.63; O8 0.77 2.74 1.43; Rh(s) -0.50 -1.22 0.12; Rh(s) 0.87 1.00 0.07; Rh(s) -0.55 3.45 0.07; Rh(s) 2.21 3.44 0.07"}}, "run_times": ["a search for a fragment's poses with the learned potential PET-MAD (71 atoms): 127 s on 16 vCPUs (AMD EPYC).", "a search for a step's saddles with the learned potential PET-MAD (72 atoms): 1,320 s on 16 vCPUs (AMD EPYC).", "rev-vdW-DF2 search for a saddle and its ends in our DFT code, with the learned potential PET-MAD choosing the steps (72 atoms): 880 s on 16 vCPUs (AMD EPYC).", "rev-vdW-DF2 relaxation of a slab in our DFT code (64 atoms): 27 s on 16 vCPUs (AMD EPYC).", "rev-vdW-DF2 single point on a slab in our DFT code, with a search for lower electronic states, 3 runs (64 to 72 atoms): 21 to 254 s each on 16 vCPUs (AMD EPYC).", "r²SCAN+rVV10 single point on a slab in our DFT code, with a search for lower electronic states, 2 runs (64 to 72 atoms): 103 to 128 s each on 16 vCPUs (AMD EPYC).", "optB88-vdW single point on a slab in our DFT code, with a search for lower electronic states, 2 runs (64 to 72 atoms): 43 to 51 s each on 16 vCPUs (AMD EPYC).", "RPBE single point on a slab in our DFT code, with a search for lower electronic states, 2 runs (64 to 72 atoms): 26 to 33 s each on 16 vCPUs (AMD EPYC).", "rev-vdW-DF2 force constants of an adsorbate by finite differences in our DFT code, 2 runs (72 atoms): 250 to 257 s each on 16 vCPUs (AMD EPYC)."]}